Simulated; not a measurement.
{"series": "Adatoms on Mo(110) with Ta in a quarter of its top layer", "what_changes": "the adatom", "about": "These values are gathered from the members' own records, and the series may have further members that aren't given here. A pair of members is compared in the methods that have both. The methods disagree on it if two put it in opposite orders, each by more than any stated margin, and it's otherwise too close to tell if one is within that margin. Signs are counted likewise. A percentage is null where the mean size is within the margin. Agreement between methods doesn't show that they're right.", "quantities": [{"quantity": "barrier for hopping, in the easiest direction, in eV", "methods_and_checks": ["Plane-wave PAW in the DFT code. Sites and paths were searched on a learned potential that was corrected to each member's first method, and were converged in every semilocal one, while any hybrid's values are single points. A barrier for hopping is the highest saddle on the lowest route that was found from the adatom's lowest site to a copy of it, less that site's energy. On flat faces, mostly of metals, r²SCAN+rVV10's barriers have a median error of 26% against 87 measurements, which misses our mark of 20%. No strained, capped, alloyed or partly covered metal was among them."], "members": [{"member": "Co", "note": "Its own record lists a doubt.", "r²SCAN+rVV10": 0.557, "PBEsol": 0.722, "RPBE": 0.611}, {"member": "Cu", "r²SCAN+rVV10": 0.385, "PBEsol": 0.404, "RPBE": 0.317}, {"member": "Mo", "r²SCAN+rVV10": 1.115, "PBEsol": 1.132, "RPBE": 1.065}, {"member": "Ru", "r²SCAN+rVV10": 0.872, "PBEsol": 0.909, "RPBE": 0.821}, {"member": "W", "r²SCAN+rVV10": 1.319, "PBEsol": 1.33, "RPBE": 1.265}], "agreement": {"margin": 0.02, "all methods": {"on_each_member's_sign": {"agree": 5, "disagree": 0}, "on_each_pair's_order": {"agree": 10, "disagree": 0}}, "PBEsol against r²SCAN+rVV10": {"on_each_member's_sign": {"agree": 5, "disagree": 0}, "on_each_pair's_order": {"agree": 10, "disagree": 0}, "mean_difference": 0.0498, "mean_absolute_difference_as_percent_of_the_mean_size": 5.9, "mean_absolute_difference_in_changes_between_members_as_percent_of_their_mean_size": 13.5}, "RPBE against r²SCAN+rVV10": {"on_each_member's_sign": {"agree": 5, "disagree": 0}, "on_each_pair's_order": {"agree": 10, "disagree": 0}, "mean_difference": -0.0338, "mean_absolute_difference_as_percent_of_the_mean_size": 6.5, "mean_absolute_difference_in_changes_between_members_as_percent_of_their_mean_size": 10.2}}}, {"quantity": "adsorption energy, in eV", "methods_and_checks": ["Plane-wave PAW in the DFT code. Sites and paths were searched on a learned potential that was corrected to each member's first method, and were converged in every semilocal one, while any hybrid's values are single points. An adsorption energy is from the clean slab and the free atom, and is negative where the atom binds. Against 26 measured adsorption energies of metal atoms, nearly all on metals, r²SCAN+rVV10's median error is 26% (0.53 eV; always guessing the measured median gives 15%), and it binds too strongly in 21. That misses our mark of 10%."], "members": [{"member": "Co", "note": "Its own record lists a doubt.", "r²SCAN+rVV10": -4.329, "PBEsol": -5.252, "RPBE": -3.997}, {"member": "Cu", "r²SCAN+rVV10": -3.849, "PBEsol": -3.828, "RPBE": -3.03}, {"member": "Mo", "r²SCAN+rVV10": -4.869, "PBEsol": -5.908, "RPBE": -4.715}, {"member": "Ru", "r²SCAN+rVV10": -6.231, "PBEsol": -7.198, "RPBE": -5.781}, {"member": "W", "r²SCAN+rVV10": -6.535, "PBEsol": -7.349, "RPBE": -6.12}], "agreement": {"margin": 0.02, "all methods": {"on_each_member's_sign": {"agree": 5, "disagree": 0}, "on_each_pair's_order": {"agree": 10, "disagree": 0}}, "PBEsol against r²SCAN+rVV10": {"on_each_member's_sign": {"agree": 5, "disagree": 0}, "on_each_pair's_order": {"agree": 10, "disagree": 0}, "mean_difference": -0.744, "mean_absolute_difference_as_percent_of_the_mean_size": 14.6, "mean_absolute_difference_in_changes_between_members_as_percent_of_their_mean_size": 31.2}, "RPBE against r²SCAN+rVV10": {"on_each_member's_sign": {"agree": 5, "disagree": 0}, "on_each_pair's_order": {"agree": 10, "disagree": 0}, "mean_difference": 0.434, "mean_absolute_difference_as_percent_of_the_mean_size": 8.4, "mean_absolute_difference_in_changes_between_members_as_percent_of_their_mean_size": 19.9}}}]}